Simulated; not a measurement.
{"formula": "Zn4Se3S", "space_group": "P-43m", "property": "surface energy and band edges", "of": {"face": "(1 0 0)", "terminations": ["half a plane of Zn, with SeS at 1.36 Å beneath it as cut", "half a plane of Zn, with 2 Se at 1.44 Å beneath it as cut"]}, "method": {"name": "r²SCAN on a slab, with HSE06 for the band edges that are marked so", "program": "dft", "known_error": "In our tests on ten faces, ionisation energies were on average 0.4 eV off in HSE06 and 0.8 in r²SCAN, and up to 1.1 and 1.7 too low (MgO), and seven faces' affinities 0.3 and 0.4 eV off on average, and up to 0.9 and 1.2; the surface energy is untested."}, "notes": ["The cut leaves half of one plane on each side, and a face that ends in a whole plane can have very different values.", "The cut breaks 9.6 Zn–Se (2.45 Å) and 3.2 Zn–S (2.36 Å) bonds per nm², for the two new faces together.", "The slab's two sides differ, so its energy and stress are their means, and any pair of numbers is in the order of the terminations.", "The slab is bare and stoichiometric. A learned potential (PET-OMat) chose its cut and starting positions, from which r²SCAN relaxed it, with its middle held. A reconstruction may have been missed.", "The remaining notes are on the crystal's structure and ground state.", "The gap in r²SCAN is typically 20 to 30% too narrow, by our tests."], "caution": "Some of these results are doubtful; see the notes after them.", "values": {"mean_surface_energy_J_per_m2": 0.63, "ionisation_energy_eV": [5.66, 5.63], "electron_affinity_eV": [3.65, 3.62], "ionisation_energy_hse06_eV": [6.0, 5.98], "electron_affinity_hse06_eV": [3.42, 3.39], "mean_tensile_surface_stress_averaged_over_directions_N_per_m": -0.2, "outer_atoms_move_out_from_slab_middle_A": [{"Zn": -1.14}, {"Zn": -1.21}]}, "structure": {"cell": {"a": 5.597}, "sites": [["Zn", "4e", 0.2436, 0.2436, 0.2436], ["Se", "3c", 0, 0.5, 0.5], ["S", "1a", 0, 0, 0]], "relaxed_in": "r²SCAN", "starting_structure": "an ordered model of a disordered alloy, made by putting other elements into a structure from the Materials Project or the Crystallography Open Database and relaxing it with the learned potential PET-OMat", "slab": {"atoms": 32, "thickness_A": 22.4, "surface_cell": {"a": 5.6, "b": 5.6, "gamma": 90.0}}}, "ground_state": {"method": "r²SCAN", "program": "dft", "energy_above_hull_meV_per_atom": 7, "magnetic_order": "none"}, "notes_on_the_results": {"notes": ["Relaxing moves Zn atoms by up to 1.2 Å, so the values are of a face that has rearranged, and may no longer end as it was cut."]}, "run_times": {"this_property": ["The learned potential PET-OMat, first guess at the structure, which DFT may not use (8 atoms): 8 s on 4 vCPUs (Intel Xeon).", "The learned potential PET-OMat, screening and relaxations of candidate slabs, 4 runs (at most 128 atoms): from 48 s (1 face) to 3.2 min (9 faces) on 16 vCPUs (AMD EPYC), summing to 6.8 min.", "r²SCAN single point, 11 runs: from 19 s (32 atoms, 16 k-points, cell with vacuum) to 7.8 min (96 atoms, 28 k-points, cell with vacuum) on 16 vCPUs (AMD EPYC), summing to 27 min.", "r²SCAN single point, 9 runs: from 6 s (8 atoms, 80 k-points) to 2.8 min (8 atoms, 1,218 k-points) on 4 vCPUs (AMD EPYC), summing to 5.4 min.", "r²SCAN relaxation in a fixed cell, 4 runs (9 k-points, cell with vacuum): from 16 s (24 atoms, 3 steps) to 24 s (40 atoms, 4 steps) on 16 vCPUs (AMD EPYC), summing to 75 s.", "r²SCAN single point with band energies, 2 runs (cell with vacuum): 43 s (32 atoms, 16 k-points, bands at 24 k-points) and 54 s (40 atoms, 12 k-points, bands at 22 k-points) on 16 vCPUs (AMD EPYC).", "r²SCAN single point with band energies (8 atoms, 54 k-points, bands at 1 k-point): 7 s on 4 vCPUs (AMD EPYC).", "HSE06 single point (8 atoms, 54 k-points): 11 s on 16 vCPUs (AMD EPYC).", "HSE06 single point, 2 runs (24 atoms, cell with vacuum): 4.4 min (9 k-points) and 4.6 min (6 k-points) on 16 vCPUs (AMD EPYC).", "Together these used 13 vCPU-hours.", "These runs were for 5 cuts of its faces together."]}}